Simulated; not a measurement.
{"material": "A free film of antipolar orthorhombic (Pbca) HfO2 with (211) faces, 5 layers of cations thick, at -1.5% biaxial strain, bare", "series": ["A free film of antipolar orthorhombic (Pbca) HfO2 with (211) faces, 5 layers of cations thick, bare. What changes is the strain.", "A free film of HfO2 with faces that come from the fluorite cube's {111}, 5 layers of cations thick, at -1.5% biaxial strain, bare. What changes is the phase and its face.", "A free film of a compound in the phase antipolar orthorhombic (Pbca) with (211) faces, 5 layers of cations thick, at -1.5% biaxial strain, bare. What changes is the compound."], "method": "Plane-wave PAW DFT in VASP 6.6.1, with static nuclei and a 600 eV cutoff, on a neutral periodic film of Hf40O80 with 14 Å of vacuum and a dipole correction. It was cut from the crystal's r²SCAN+rVV10 structure (indexed on a cell of 9.976, 5.215 and 5.042 Å at 90.0°, 90.0° and 90.0°), with a face of 7.145 × 12.150 Å at 88.9°. Energies are on a 1×1 k-mesh that is shifted off Γ. Levels are on a 2×2 one with Γ, which can miss a band's edge, and so are HSE06's energies, as differences from r²SCAN+rVV10's. One-shot HSE06 is HSE06's energy and levels on r²SCAN+rVV10's orbitals, without self-consistency. There is no vibrational energy, substrate or electrode. The learned potential PET-MAD, with an electrostatic term of ours, relaxed 402 arrangements of a face on 1 cut between the layers of cations, with the inside held, and then 26 whole films. It also relaxed 8 starts made from the forms that like films take at another thickness or strain, in a smaller cell or in a like compound. With steps from PET-MAD, r²SCAN+rVV10 relaxed 2 structures, and this is the lowest that keeps the phase. The others ended +0.38 eV from it. No larger cell was searched, and no other phase unless this film or a like one fell into it. Every atom was free, with no symmetry. The other functionals' values are single points on that structure and on its crystal's. By our own marks, a film keeps its phase if at most a twentieth of its middle layers' bonds break, as few are new, and as vectors they lie within 0.35 Å of the crystal's on average. A bond that moves by over 1.2 Å counts as broken.", "known_errors": ["r²SCAN+rVV10's bare surface energies, as means over Wulff shapes, against 17 measured on oxides, nearly all by calorimetry on powders: 28% off on average (our mark is 25%), and 7 are too large in size; the changes between them are 79% off (mark 50%), and 37 of 49 go the right way. This missed our marks. The measurements disagree too: monoclinic ZrO2 has 3.45 J/m² by its heat of solution (Radha et al., 2009), and 1.93 by that of adsorbing water (Drazin and Castro, 2015).", "r²SCAN+rVV10's shifts of the outer atoms, against 18 from diffraction on TiO2, Al2O3, MgO and ZnO: 64% off on average (our mark is 40%), and 12 are too large in size; 16 of 18 have the right sign. This missed our marks.", "The crystals' ionisation energies in HSE06, one-shot or self-consistent, against 9 from photoemission on oxides and GaN: 7% off on average (our mark is 10%), and 3 are too large in size; the changes between them are 71% off (mark 50%), and 24 of 27 go the right way. This missed our marks.", "A search with twice the effort, from another seed, found a lower form, by over 0.02 J/m², in 0 of 40 bare films that keep their phase. The largest gain was 0.00 J/m², or 0% of their mean surface energy.", "The records give the forms so found, but a film with no such start may have missed as much.", "In PBEsol, Quantum ESPRESSO's energies for each area differ from VASP's by 1.1% on average, in 82 of our bare films.", "On average over the 348 of our bare HfO2 films that had both, one-shot HSE06 differs from self-consistent HSE06 by 0.3% in the energy for each area, +0.05 eV (+0.6%) in the ionisation energy and +0.13 eV (+2.5%) in the gap.", "Another code, our DFT code, with its own PAW files, puts the polar, antipolar and tetragonal crystals' r²SCAN+rVV10 energies over the monoclinic's within 2.1 meV per cation of VASP's, and within 3.5%."], "thickness_at_the_crystal's_density_nm": 1.48, "r²SCAN+rVV10_phase": "Of the 106 bonds that its middle has as cut, it has broken 0, and it has made 0 new. As vectors they lie 0.03 Å from the crystal's. The coordination there is 6.8. So it keeps its phase.", "energies": {"about": "The film's energy over that of its crystal under the same strain, for the area of its two faces, so it's their mean.", "surface_energy_J_per_m2": {"r²SCAN+rVV10": 1.561, "r²SCAN": 1.29, "PBEsol": 1.215, "LDA": 1.477, "one-shot HSE06": 1.149, "spread_as_percent_of_the_main_value": 26}, "the_compound's_usual_phase": "monoclinic (P2₁/c)", "the_film's_energy_over_that_phase's_crystal_meV_per_cation": {"r²SCAN+rVV10": 468.5, "r²SCAN": 421.4, "PBEsol": 392.6, "LDA": 430.0, "one-shot HSE06": 392.4}, "its_own_crystal's_part_of_that_meV_per_cation": {"r²SCAN+rVV10": 45.7, "r²SCAN": 72.1, "PBEsol": 63.4, "LDA": 29.9, "one-shot HSE06": 81.1}}, "r²SCAN+rVV10_stress": {"about": "The film's stress beyond its crystal's, as the mean of its two faces. It's positive where a face would shrink, and x is along the cell's first axis.", "surface_stress_N_per_m": {"xx": 4.49, "yy": 4.45, "xy": 0.27}, "the_crystal's_own_GPa": {"xx": -7.12, "yy": -7.29, "xy": -0.63}}, "levels_eV": {"the_top's_vacuum_over_the_bottom's": {"r²SCAN+rVV10": 0.0, "r²SCAN": 0.0, "PBEsol": 0.0, "LDA": 0.0}, "about_the_edges": "Against the vacuum beside each face. The film's own edges are its last filled and first empty levels, wherever in the film they lie. The crystal's edges are those of the bulk, placed by the mean potential at the middle layers' cations, so they leave out surface states and confinement.", "the_film's_own_edges": {"r²SCAN+rVV10": {"top": {"ionisation_energy": 7.17, "electron_affinity": 2.83}, "bottom": {"ionisation_energy": 7.17, "electron_affinity": 2.83}, "gap": 4.34}, "one-shot HSE06": {"top": {"ionisation_energy": 7.92, "electron_affinity": 2.36}, "bottom": {"ionisation_energy": 7.92, "electron_affinity": 2.36}, "gap": 5.56}}, "the_crystal's_edges": {"r²SCAN+rVV10": {"top": {"ionisation_energy": 7.75, "electron_affinity": 2.86}, "bottom": {"ionisation_energy": 7.75, "electron_affinity": 2.86}, "gap": 4.89}, "one-shot HSE06": {"top": {"ionisation_energy": 8.51, "electron_affinity": 2.38}, "bottom": {"ionisation_energy": 8.51, "electron_affinity": 2.38}, "gap": 6.13}}}, "r²SCAN+rVV10_structure": {"about": "Coordinations are Hoppe's effective ones, with their weighted bond lengths. An anion's charge is Bader's, with its hydrogens'. A face's anions are those down to 1.2 Å under its outer layer of cations.", "space_group_within_0.05_A": "P-1", "its_cut_leaves_two_like_faces": true, "the_crystal": {"coordination": 6.9, "bond_A": 2.121, "bader_charge_e": 2.66, "anions": ["8 O on 3 cations at 2.09 Å, -1.32 e", "8 O on 4 cations at 2.16 Å, -1.33 e"]}, "layers_of_cations_from_the_top": {"coordination": [5.8, 6.9, 6.8, 6.9, 5.8], "bond_A": [2.101, 2.12, 2.12, 2.12, 2.101], "bader_charge_e": [2.63, 2.66, 2.66, 2.66, 2.63]}, "spacings_between_them_A": [2.982, 2.975, 2.975, 2.982], "their_changes_from_the_crystal's_percent": [0.5, 0.2, 0.2, 0.5], "each_face's_anions_and_any_foreign_ones_inside": {"top": ["3 O on 2 cations at 1.98 Å, -1.25 e", "8 O on 3 cations at 2.13 Å, -1.33 e", "4 O on 4 cations at 2.16 Å, -1.34 e"], "bottom": ["3 O on 2 cations at 1.98 Å, -1.25 e", "8 O on 3 cations at 2.13 Å, -1.33 e", "4 O on 4 cations at 2.16 Å, -1.34 e"]}, "cell_A": [[7.145, 0.0, 0.0], [0.242, 12.147, 0.0], [0.0, 0.0, 28.3]], "fractional_positions": {"O": "0.4925 0.0947 0.7528; 0.8790 0.9915 0.7460; 0.5968 0.4998 0.7445; 0.7490 0.2715 0.7428; 0.2161 0.7512 0.7386; 0.2395 0.2917 0.7369; 0.7247 0.7720 0.7348; 0.9951 0.5093 0.7212; 0.2423 0.9523 0.7193; 0.9876 0.1692 0.6905; 0.4793 0.6727 0.6871; 0.9754 0.6978 0.6770; 0.6149 0.9579 0.6770; 0.4777 0.2076 0.6763; 0.3480 0.4617 0.6744; 0.7373 0.3769 0.6660; 0.9847 0.9152 0.6494; 0.0956 0.3276 0.6406; 0.3543 0.8251 0.6403; 0.2406 0.0867 0.6382; 0.7184 0.5830 0.6354; 0.7359 0.1177 0.6304; 0.2192 0.6144 0.6248; 0.7227 0.7816 0.6128; 0.4771 0.3336 0.5954; 0.9782 0.5027 0.5841; 0.4713 0.9956 0.5829; 0.9671 0.0283 0.5741; 0.4786 0.5323 0.5740; 0.8513 0.2884 0.5701; 0.0975 0.7915 0.5695; 0.2233 0.1937 0.5618; 0.4670 0.7511 0.5437; 0.5997 0.1496 0.5354; 0.8352 0.6519 0.5348; 0.7277 0.9133 0.5330; 0.2105 0.4111 0.5301; 0.2231 0.9469 0.5230; 0.7128 0.4407 0.5200; 0.2132 0.6100 0.5088; 0.9681 0.1593 0.4912; 0.4685 0.3285 0.4801; 0.9582 0.8223 0.4770; 0.9709 0.3581 0.4699; 0.4537 0.8559 0.4670; 0.3461 0.1173 0.4653; 0.5817 0.6196 0.4646; 0.7144 0.0181 0.4563; 0.9581 0.5755 0.4382; 0.0839 0.9777 0.4305; 0.3301 0.4809 0.4300; 0.7028 0.2369 0.4260; 0.2143 0.7409 0.4259; 0.7101 0.7736 0.4171; 0.2031 0.2664 0.4159; 0.7042 0.4356 0.4046; 0.4588 0.9875 0.3873; 0.9621 0.1548 0.3752; 0.4454 0.6515 0.3696; 0.4630 0.1863 0.3646; 0.9408 0.6825 0.3618; 0.8271 0.9441 0.3597; 0.0859 0.4415 0.3594; 0.1966 0.8540 0.3507; 0.4441 0.3923 0.3340; 0.8334 0.3075 0.3256; 0.7037 0.5616 0.3237; 0.5666 0.8113 0.3230; 0.2060 0.0714 0.3230; 0.7021 0.0966 0.3130; 0.1937 0.6001 0.3095; 0.9391 0.8169 0.2807; 0.1863 0.2599 0.2788; 0.4566 0.9973 0.2652; 0.9420 0.4775 0.2631; 0.9653 0.0181 0.2614; 0.4324 0.4977 0.2572; 0.5846 0.2694 0.2555; 0.3025 0.7778 0.2540; 0.6889 0.6744 0.2472", "Hf": "0.5116 0.3575 0.7165; 0.9916 0.8598 0.7165; 0.7203 0.1017 0.7132; 0.2725 0.1232 0.7122; 0.9751 0.3381 0.7094; 0.7385 0.6127 0.7092; 0.4577 0.8402 0.7081; 0.2088 0.6102 0.6989; 0.9962 0.1807 0.6132; 0.4903 0.6844 0.6094; 0.7426 0.9475 0.6088; 0.2460 0.4424 0.6053; 0.4658 0.1683 0.6042; 0.9513 0.6730 0.6021; 0.2066 0.9339 0.5996; 0.7126 0.4307 0.5984; 0.4889 0.0076 0.5064; 0.9789 0.5118 0.5047; 0.7372 0.2708 0.5015; 0.2308 0.7741 0.5007; 0.9505 0.9952 0.4993; 0.4441 0.4985 0.4985; 0.2025 0.2574 0.4953; 0.6924 0.7616 0.4937; 0.4688 0.3386 0.4016; 0.9748 0.8353 0.4005; 0.2301 0.0961 0.3979; 0.7156 0.6010 0.3959; 0.9354 0.3268 0.3947; 0.4388 0.8216 0.3913; 0.6911 0.0848 0.3906; 0.1852 0.5885 0.3868; 0.9725 0.1591 0.3011; 0.7237 0.9291 0.2919; 0.4429 0.1565 0.2909; 0.2064 0.4312 0.2906; 0.9089 0.6461 0.2879; 0.4611 0.6675 0.2868; 0.1898 0.9094 0.2835; 0.6699 0.4117 0.2835"}}, "run_times": ["a crystal's r²SCAN+rVV10 relaxation in VASP, with steps from PET-MAD, 3 runs (12 to 24 atoms): 473 to 1,345 s each on 16 vCPUs (AMD EPYC).", "a search of the faces with the learned potential PET-MAD, 2 runs (120 atoms): 352 to 769 s each on 16 vCPUs (Intel Xeon).", "a film's r²SCAN+rVV10 relaxation in VASP, with steps from PET-MAD, 2 runs (120 atoms): 1,159 to 1,231 s each on 32 vCPUs (AMD EPYC, Intel Xeon).", "relaxations with the learned potential PET-MAD, 2 runs (120 atoms): 104 to 156 s each on 8 vCPUs (Intel Xeon).", "a film's single points in VASP, in r²SCAN+rVV10, r²SCAN, PBEsol and the LDA, with Bader's charges by critic2 (120 atoms): 2,554 s on 32 vCPUs (AMD EPYC).", "a film's one-shot HSE06 single point in VASP, after one in r²SCAN+rVV10 (120 atoms): 4,952 s on 32 vCPUs (AMD EPYC).", "a crystal's single points in VASP, in r²SCAN+rVV10, r²SCAN, PBEsol and the LDA, with Bader's charges by critic2, 2 runs (24 atoms): 300 to 330 s each on 8 vCPUs (AMD EPYC, Intel Xeon).", "a crystal's one-shot HSE06 single point in VASP, after one in r²SCAN+rVV10, 3 runs (24 atoms): 238 to 517 s each on 16 vCPUs (AMD EPYC, Intel Xeon).", "a crystal's single points in VASP, in r²SCAN+rVV10, r²SCAN, PBEsol and the LDA, with Bader's charges by critic2, 2 runs (12 to 24 atoms): 176 to 325 s each on 16 vCPUs (AMD EPYC).", "a crystal's one-shot HSE06 single point in VASP, after one in r²SCAN+rVV10 (12 atoms): 135 s on 8 vCPUs (AMD EPYC)."]}